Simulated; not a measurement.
{"formula": "La4O4SeS2", "space_group": "Amm2", "property": "spontaneous polarisation and its reversal", "method": {"name": "r²SCAN, by the Berry phase along a path from a relaxed non-polar structure, at 0 K", "program": "The DFT code, with our own scripts for that structure, the path, the branch and the barrier", "known_error": "In our tests on 22 ferroelectric phases, the polarisation at 0 K was typically 28% from the one measured at finite temperature and usually too high, by half or more in all five with barriers under 5 meV per atom. At worst it was 6.6 times the measured one in SrBi₂Ta₂O₉ and 3.5 times in Sn₂P₂S₆, or 1.9 and 2.3 times other published values, which we took up only after seeing those misses. No measurement tests the barrier or the field."}, "notes": ["The polarisation is the change from the reference, a non-polar structure halfway to the reversed crystal, on the one branch that the Berry phase follows over 6 points of a path from there to the crystal, which are interpolated and not relaxed. It is the charge that this route carries, and one that moves other atoms, or turns whole molecules, can give another size or the opposite sign.", "The reference was relaxed with its symmetry held, and is given with its own axes, origin and order of sites.", "The ideal field comes from the path's steepest slope of the energy against the polarisation, with the whole crystal turning over at once. Real crystals switch at far lower fields, by moving the walls between domains, if they don't break down first.", "Of three far references that were found, DFT was given only the two that a learned potential, PET-OMat, chose after relaxing each itself. No value here is the potential's.", "References were sought only in the crystal's primitive cell. An antipolar order that needs a larger cell wasn't tried, and could lie far lower, even below the crystal.", "The remaining notes are on the crystal's structure and ground state.", "The gap in r²SCAN is typically 20 to 30% too narrow, by our tests."], "caution": "Some of these results are doubtful; see the notes after them.", "values": {"spontaneous_polarisation_μC_per_cm2": 6.5, "switching_barrier_upper_bound_meV_per_atom": 34.7, "polar_well_depth_upper_bound_meV_per_atom": 15.6, "ideal_switching_field_upper_bound_MV_per_cm": 195, "its_components_along_the_axes_μC_per_cm2": {"c": 6.5}, "quanta_between_branches_μC_per_cm2": {"c": 92.3}, "shifts_along_the_polarisation_Å": {"La1": 0.05, "La2": 0.03, "La3": 0.02, "O1": -0.05, "O2": 0.06, "O3": -0.01, "Se": -0.42, "S": 0.09}, "reference_band_gap_eV": 2.16, "reference_energy_above_the_crystal_meV_per_atom": 15.6, "reference_structure": {"space_group": "C2/m", "cell": {"a": 13.614, "b": 4.041, "c": 8.466, "beta": 106.15}, "sites": [["La", "4i", 0.3353, 0, 0.6722], ["La", "4i", 0.3474, 0, 0.1578], ["O", "4i", 0.2497, 0, 0.8779], ["O", "4i", 0.2634, 0, 0.3785], ["Se", "2a", 0, 0, 0], ["S", "4i", 0.0017, 0, 0.3744]]}}, "structure": {"cell": {"a": 8.531, "b": 4.068, "c": 13.026}, "sites": [["La", "2a", 0, 0, 0], ["La", "2b", 0.5, 0, 0.011], ["La", "4c", 0.2392, 0, 0.6866], ["O", "2a", 0, 0, 0.5892], ["O", "2b", 0.5, 0, 0.6118], ["O", "4c", 0.246, 0, 0.0866], ["Se", "2a", 0, 0, 0.3113], ["S", "4c", 0.3735, 0, 0.3504]], "relaxed_in": "r²SCAN", "starting_structure": "a calculated one, made by putting other elements into a structure from the Materials Project or the Crystallography Open Database and relaxing it with the learned potential PET-OMat"}, "ground_state": {"method": "r²SCAN", "program": "dft", "energy_above_hull_meV_per_atom": 2, "magnetic_order": "none"}, "notes_on_the_results": {"notes": ["The shifts of the crystal's sites run from the reference to the crystal, and are measured from the mean of the O atoms. The largest shift in any direction is 1.15 Å, of Se.", "The path has a hump, 46% of the way from the crystal to the reference. It may be far smaller or absent on a better path, and another route could be easier. Without the hump, the barrier would be the reference's own height.", "The path has a gap at every point that was calculated.", "The search went on to far references, which take a large shear, or a shift of over 1.2 Å for some atom or 0.56 Å as a root mean square. Their paths' values are printed only for comparison, since a real crystal may well not switch by so long a route.", "A far one, in space group P-1, lies 361 meV per atom above the crystal. Its unrelaxed path's barrier is 486 meV per atom, and it carries 6.5 μC/cm².", "A far one, in space group P2/m, lies 621 meV per atom above the crystal. It gives no polarisation, since it has no gap, or one under 0.15 eV, in r²SCAN (whose gaps are usually too narrow)."]}, "run_times": {"this_property": ["r²SCAN relaxation, 3 runs (11 atoms, 48 k-points): from 9 s (2 steps) to 33 s (10 steps) on 4 vCPUs (AMD EPYC), summing to 69 s.", "r²SCAN relaxation, 3 runs (11 atoms): from 7 s (48 k-points, 2 steps) to 19 s (140 k-points, 6 steps) on 16 vCPUs (AMD EPYC), summing to 43 s.", "r²SCAN single point (11 atoms, 200 k-points): 13 s on 4 vCPUs (AMD EPYC).", "r²SCAN single point, 2 runs (11 atoms): 15 s (180 k-points) and 20 s (400 k-points) on 16 vCPUs (AMD EPYC).", "r²SCAN single point with band energies, 2 runs (11 atoms, 48 k-points): 11 s (bands at 99 k-points) and 11 s (bands at 141 k-points) on 16 vCPUs (AMD EPYC).", "r²SCAN single point with band energies, 2 runs (11 atoms, 48 k-points): 15 s (bands at 33 k-points) and 19 s (bands at 30 k-points) on 4 vCPUs (AMD EPYC).", "r²SCAN single point with Berry-phase polarisation, 15 runs (11 atoms, 256 k-points): 10 to 24 s each on 16 vCPUs (AMD EPYC), summing to 4.5 min.", "r²SCAN single point with Berry-phase polarisation (11 atoms, 256 k-points): 30 s on 4 vCPUs (AMD EPYC).", "The learned potential PET-OMat, screening of polarisation-switching paths (11 atoms, 3 paths): 27 s on 4 vCPUs (AMD EPYC).", "Together these used 1.8 vCPU-hours."]}}